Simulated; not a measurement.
{"formula": "Zn2SnO4", "space_group": "P4_122", "property": "a dopant's or impurity's charge states, levels and formation energy", "of": {"defect": "Ba on Zn's site", "site": ["Zn", "4c", 0.2538, 0.2538, 0.375]}, "series": ["Guests on Zn's site in Zn2SnO4 (P4_122)", "Ba on Zn's site in different crystals"], "results": {"r²SCAN": {"method": {"name": "r²SCAN supercell at one k-point, searched from several starting structures in PBEsol, corrected for its size, and set against HSE06's band edges, with the energies of the states that are stable or nearly so from a larger supercell of 280 atoms", "program": "VASP 6.6.1 for the supercells and the alignment of the band edges, and our DFT code for the host's permittivities, gap in HSE06 and competing phases, with our own scripts for the search, the relaxations and the size correction", "known_error": "As it's run here, against 16 measured levels of s and p elements on a site (12 in Si or Ge), this method was 0.09 eV off on average, or 7% of the gap (34% at worst), where guessing mid-gap is 31% off. That passed our mark. It gave no value for 2 more. The tests of the method as it's run here weren't blind: the calculation, and our rules for which values count, were refined after results on those cases had been seen, though nothing was fitted to them. Localised holes have come out as much as 0.8 eV too deep, which for Zn in Ga₂O₃ was 108% of the measured depth. Formation energies were checked only for 8 interstitial 3d metals in Si, and were 0.43 eV (16%) from measured ones on average, and mostly too low.", "formation_energies": "They are VASP's, all lowered by 0.06 eV, which is our DFT code's difference from it on single points at a charge of 0, each with its own elements. That is because VASP's PAW files here are lighter."}, "values": {"host_band_gap_in_HSE06_eV": 3.27, "stable_charges": [1, 0], "transition_levels": [{"charges": "+1/0", "rests_on": "the carrier's orbital in the distorted cell without it, which avoids self-interaction", "above_valence_band_eV": 0.63, "below_conduction_band_eV": 2.64, "kind": "hole localised at the defect"}], "formation_energy_with_fermi_level_at_valence_band_top_eV": {"+1": 1.42, "0": 2.06}, "formation_energy_with_fermi_level_in_mid_gap_eV": 2.06, "growth_for_these_energies": {"favours_the_defect": "most", "chemical_potentials_from_elements_at_0_K_eV": {"Ba": -5.59, "Zn": -2.18}, "in_equilibrium_with": ["the phases into which the crystal would decompose, in its place", "solid ZnO from the Materials Project", "solid SnO₂ from the Materials Project", "solid BaSnO₃ from the Materials Project"]}, "unpaired_electrons": {"+1": 1, "0": 0}}, "bader_charges": {"method": "Bader's partition of r²SCAN's density in our DFT code, on VASP's structures and spins, in units of e. They are usually much smaller than formal charges.", "by_the_cell's_charge": {"0": {"guest": 1.56, "atom_that_it_replaces": 1.35, "nearest_neighbours": [{"element": "O", "count": 4, "mean_charge": -1.33, "in_the_perfect_crystal": -1.31}]}}}, "second_code": {"method": "Our DFT code repeated the stable states in r²SCAN as single points on VASP's structures and spins, with its own PAW files and its own energies of the elements. It then searched each for a lower electronic state, with the spin free and the atoms held. The structures, the band edges, any change in a larger supercell and any hydrogen-like estimate are taken from the first calculation, so those aren't checked. For a localised carrier only the closed shell at its structure was repeated, since its energy is taken from that.", "levels_above_valence_band": {"(+1/0)": {"VASP_eV": 0.63, "dft_eV": 0.61, "difference_as_percent_of_the_gap": -0.6}}, "formation_energy_from_the_elements_in_mid_gap": {"VASP_eV": -1.28, "dft_eV": -1.35, "difference_as_percent": -5.0}, "search_by_charge": {"0": "It found no state more than 0.05 eV lower."}}}, "HSE06": {"method": {"name": "HSE06 supercell at one k-point, with the atoms relaxed from where r²SCAN left them after a search in PBEsol, and also from where the other hybrid did, and corrected for its size, with r²SCAN's changes of energy in a larger supercell of 280 atoms", "program": "Our DFT code, after the semilocal runs in VASP 6.6.1, with our own scripts for the search, the relaxations and the size correction", "known_error": "As it's run here, against 18 measured levels of s and p elements on a site (13 in Si or Ge), this method was 0.08 eV off on average, or 9% of the gap (36% at worst), and mostly too high, where guessing mid-gap is 32% off. That passed our mark. The tests of the method as it's run here weren't blind: the calculation, and our rules for which values count, were refined after results on those cases had been seen, though nothing was fitted to them. It usually binds a localised hole less deeply than the study in r²SCAN does."}, "values": {"host_band_gap_eV": 3.31, "stable_charges": [2, 1, 0], "transition_levels": [{"charges": "+2/+1", "below_conduction_band_eV": 3.22}, {"charges": "+1/0", "above_valence_band_eV": 0.19, "below_conduction_band_eV": 3.12}], "capture_of_a_carrier": {"charge_before": 1, "captures": "electron", "zero_phonon_line_eV": 3.12, "relaxation_energy_eV": 0.64, "mean_phonon_energy_meV": 64, "huang_rhys_factor": 10.1, "classical_barrier_to_nonradiative_capture_eV": 2.38, "emission_peak_if_radiative_eV": 2.48, "emission_width_at_300_K_eV": 0.52}}}, "DD-RSH-CAM": {"method": {"name": "DD-RSH-CAM supercell at one k-point, with the atoms relaxed from where r²SCAN left them after a search in PBEsol, and corrected for its size, with r²SCAN's changes of energy in a larger supercell of 280 atoms", "program": "Our DFT code, after the semilocal runs in VASP 6.6.1, with our own scripts for the search, the relaxations and the size correction", "known_error": "As it's run here, against 16 measured levels of s and p elements on a site (13 in Si or Ge), this method was 0.10 eV off on average, or 10% of the gap (42% at worst), and mostly too high, where guessing mid-gap is 31% off. That passed our mark. It gave no value for 2 more. The tests of the method as it's run here weren't blind: the calculation, and our rules for which values count, were refined after results on those cases had been seen, though nothing was fitted to them. Localised holes have come out over 1 eV too deep, which for Li in MgO is over 150% of the measured depth."}, "values": {"host_band_gap_eV": 4.78, "stable_charges": [2, 1, 0], "transition_levels": [{"charges": "+2/+1", "above_valence_band_eV": 0.97, "below_conduction_band_eV": 3.81}, {"charges": "+1/0", "above_valence_band_eV": 1.21, "below_conduction_band_eV": 3.57}], "capture_of_a_carrier": {"charge_before": 1, "captures": "electron", "zero_phonon_line_eV": 3.57, "relaxation_energy_eV": 1.04, "mean_phonon_energy_meV": 58, "huang_rhys_factor": 17.9, "classical_barrier_to_nonradiative_capture_eV": 1.54, "emission_peak_if_radiative_eV": 2.53, "emission_width_at_300_K_eV": 0.64}}}}, "formation_energy_from_the_elements_in_mid_gap": {"about": "The guest comes from its element at 0 K, and any atom that it replaces returns to its own, so no compound limits their chemical potentials. The Fermi level is in the middle of HSE06's gap, and each method has its own lowest charge there. The elements have r²SCAN's structures and magnetic orders in each method, but for weak moments and moves worth under 0.05 eV, and any change that r²SCAN found in a larger supercell is added in each. Unless it's noted otherwise, the r²SCAN and rev-vdW-DF2 values are VASP's, shifted by our DFT code's difference from it on single points in r²SCAN. The HSE06 value comes from the same code and supercells as its levels, with no dispersion forces. The rev-vdW-DF2 value comes from single points in VASP on r²SCAN's structures and spins, at each charge within 0.5 eV of the lowest in r²SCAN. HSE06's and rev-vdW-DF2's formation energies haven't been checked against measurements.", "r²SCAN": {"program": "VASP, shifted towards our DFT code", "charge": 0, "energy_eV": -1.35}, "HSE06": {"program": "our DFT code", "charge": 0, "energy_eV": -1.17, "by_charge_with_fermi_level_at_valence_band_top_eV": {"+1": -1.36, "0": -1.17}}, "rev-vdW-DF2": {"program": "VASP, shifted towards our DFT code", "charge": 0, "energy_eV": -1.22}}, "explaining_quantities": {"about": "These are for the first supercell, and the charges that came out stable, except those whose energy is only an estimate. Each functional relaxes from the last one's structure, and stops once it's predicted to gain under 8 meV more (16 in r²SCAN, after its first step), so distances may be a few hundredths of an Å off its own minimum, or still the last one's. One k-point can split bonds that should be equal, by as much as 6% for a soft centre in a narrow gap, and so a splitting of that size doesn't show a real distortion. A guest's move off its site may be false too. Orbitals are Kohn–Sham ones at the supercell's one k-point, which misses the band edges, and count from that functional's own valence-band top with no correction for the cell's charge, so they aren't transition levels. The nearest atoms needn't all be bonded.", "host_band_edges_on_r²SCAN's_structure_with_the_mean_potentials_aligned": {"r²SCAN": {"valence_band_top_eV": 0.0, "conduction_band_bottom_eV": 2.01}, "HSE06": {"valence_band_top_eV": -0.96, "conduction_band_bottom_eV": 2.31}}, "host_static_permittivity_in_r²SCAN_principal_values": [10.9, 10.9, 10.9], "r²SCAN": {"moments_and_shares": "within VASP's atomic spheres", "nearest_atoms_of_the_replaced_atom_Å": {"O": [1.97, 1.97, 2.01, 2.02]}, "by_charge": {"+1": {"nearest_atoms_Å": {"O": [2.34, 2.36, 2.37, 2.37]}, "guest_off_its_site_Å": 0.09, "largest_move_of_a_host_atom_Å": 0.5, "percent_of_the_trapped_carrier_on_the_guest": 1}, "0": {"nearest_atoms_Å": {"O": [2.34, 2.34, 2.38, 2.38]}, "guest_off_its_site_Å": 0.07, "largest_move_of_a_host_atom_Å": 0.41, "the_cell's_moment_μB": 0, "highest_filled_orbital": {"eV": 0.14, "percent_on_the_guest": 2}, "lowest_empty_orbital": {"eV": 2.82, "percent_on_the_guest": 0}}}}, "HSE06": {"moments_and_shares": "Hirshfeld's and Voronoi's, in our DFT code", "nearest_atoms_of_the_replaced_atom_Å": {"O": [1.98, 1.98, 2.02, 2.02]}, "by_charge": {"+2": {"nearest_atoms_Å": {"O": [2.36, 2.37, 2.38, 2.38]}, "guest_off_its_site_Å": 0.15, "largest_move_of_a_host_atom_Å": 0.5, "the_cell's_moment_μB": 0, "highest_filled_orbital": {"eV": 0.05, "percent_on_the_guest": 0}, "lowest_empty_orbital": {"eV": 0.93, "percent_on_the_guest": 4}}, "+1": {"nearest_atoms_Å": {"O": [2.32, 2.36, 2.37, 2.37]}, "guest_off_its_site_Å": 0.12, "largest_move_of_a_host_atom_Å": 0.49, "the_cell's_moment_μB": 1, "moment_on_the_guest_μB": 0.03, "highest_filled_orbital": {"eV": 0.06, "percent_on_the_guest": 1}, "lowest_empty_orbital": {"eV": 0.84, "percent_on_the_guest": 3}}, "0": {"nearest_atoms_Å": {"O": [2.33, 2.34, 2.36, 2.37]}, "guest_off_its_site_Å": 0.07, "largest_move_of_a_host_atom_Å": 0.4, "the_cell's_moment_μB": 0, "highest_filled_orbital": {"eV": 0.14, "percent_on_the_guest": 3}, "lowest_empty_orbital": {"eV": 4.12, "percent_on_the_guest": 0}}}}, "DD-RSH-CAM": {"moments_and_shares": "Hirshfeld's and Voronoi's, in our DFT code", "nearest_atoms_of_the_replaced_atom_Å": {"O": [1.99, 1.99, 2.03, 2.03]}, "by_charge": {"+2": {"nearest_atoms_Å": {"O": [2.34, 2.34, 2.35, 2.35]}, "guest_off_its_site_Å": 0.11, "largest_move_of_a_host_atom_Å": 0.44, "the_cell's_moment_μB": 0, "highest_filled_orbital": {"eV": -0.01, "percent_on_the_guest": 0}, "lowest_empty_orbital": {"eV": 2.96, "percent_on_the_guest": 8}}, "+1": {"nearest_atoms_Å": {"O": [2.32, 2.34, 2.36, 2.38]}, "guest_off_its_site_Å": 0.14, "largest_move_of_a_host_atom_Å": 0.48, "the_cell's_moment_μB": 1, "moment_on_the_guest_μB": 0.07, "highest_filled_orbital": {"eV": 0.05, "percent_on_the_guest": 1}, "lowest_empty_orbital": {"eV": 3.13, "percent_on_the_guest": 9}}, "0": {"nearest_atoms_Å": {"O": [2.33, 2.33, 2.37, 2.38]}, "guest_off_its_site_Å": 0.08, "largest_move_of_a_host_atom_Å": 0.39, "the_cell's_moment_μB": 0, "highest_filled_orbital": {"eV": 0.15, "percent_on_the_guest": 5}, "lowest_empty_orbital": {"eV": 5.6, "percent_on_the_guest": 0}}}}}, "structure": {"host": {"relaxed_in": "r²SCAN", "relaxed_by": "our DFT code", "cell": {"a": 6.133, "c": 8.615}, "sites": [["Zn", "4a", 0, 0.225, 0], ["Zn", "4c", 0.2538, 0.2538, 0.375], ["Sn", "4b", 0.5, 0.2339, 0], ["O", "8d", 0.0103, 0.2554, 0.7561], ["O", "8d", 0.2574, 0.4776, 0.9901]], "starting_structure": "a calculated one from the Alexandria database"}, "defect_in_r²SCAN": {"supercell_vectors_Å": [[6.133, 6.133, -8.615], [6.133, -6.133, -8.615], [-6.133, 6.133, -8.615]], "the_16_nearest_atoms_from_the_guest_by_charge_Å": {"+1": [["O", -1.87, 0.06, -1.39], ["O", 1.95, 0.05, -1.34], ["O", -0.09, -1.95, 1.35], ["O", 0.0, 1.99, 1.3], ["O", 2.95, -1.56, 1.04], ["O", -1.44, 0.1, 3.24], ["O", -1.56, -3.04, -0.95], ["Zn", -3.02, -1.5, -1.12], ["O", 1.37, 0.1, 3.29], ["O", 0.08, -1.41, -3.27], ["O", 3.0, 1.71, 0.96], ["O", -3.06, -1.56, 1.02], ["O", -1.59, 3.05, -1.07], ["O", 1.68, 3.05, -1.0], ["Zn", -1.58, -3.07, 1.13], ["Sn", 1.59, -3.07, 1.13]], "0": [["O", 0.03, -1.88, 1.39], ["O", -1.88, 0.02, -1.39], ["O", 0.02, 1.97, 1.32], ["O", 1.98, 0.01, -1.33], ["Zn", -1.55, -3.0, 1.13], ["O", -1.59, 3.01, -1.05], ["O", -1.43, 0.09, 3.27], ["O", 3.02, -1.59, 1.04], ["O", 0.1, -1.43, -3.27], ["Zn", -3.01, -1.55, -1.13], ["O", -1.57, -3.06, -1.02], ["O", 3.02, 1.68, 0.97], ["O", -3.07, -1.57, 1.02], ["O", 1.69, 3.02, -0.98], ["O", 1.41, 0.11, 3.31], ["O", 0.11, 1.41, -3.32]]}}}, "notes": {"on all the methods": ["Charges from +2 to −2 were calculated, in a supercell of 112 atoms whose images lie 12.2 Å apart. There, at one mean-value k-point, away from Γ, VASP relaxed 66 defect structures with PBEsol, and then, with r²SCAN, the best at each charge that the defect held. A relaxation stops, often at its first step in the second functional, once it is predicted to gain under 4 meV more in the first or 8 meV in the second (16 after its first step), and that gain is counted. One that runs out of steps may have up to 50 meV left. The size correction (after Kumagai and Oba) uses a static permittivity of 10.9. Of the structures in PBEsol, 4 began from random distortions on the reported site, at a charge of 0. Where PBEsol left other forms near the best there, the lowest few were relaxed in r²SCAN too. That stage found no clearly lower state that is counted. Each of two sites of Zn had its own search through the charges. The numbers here are for the site Zn2, on which the defect costs least in r²SCAN, to within 0.1 eV, in mid-gap.", "The levels on the other site are only for information, and are from r²SCAN's energies in the first supercell, counted from HSE06's valence-band top. On Zn1 it costs 1.50 eV more in mid-gap, and has (+3/+1) unsettled at 0.38 eV; (+1/0) at 0.95 eV.", "An electron that might trap itself beside it wasn't sought.", "Only the nearest neighbours are listed, so longer bonds may be left out.", "An element's sites are numbered in the order in which the structure lists them.", "Every value leaves out spin–orbit coupling, which in r²SCAN hardly changes the host's gap.", "The host was relaxed with its symmetry kept. On a coarser k-mesh that both codes took, VASP's gap with the supercell's PAW files differs from our DFT code's in HSE06 by −0.052 eV (−1.6%), and in DD-RSH-CAM by −0.070 eV (−1.5%). The conduction-band bottom is set by our DFT code's gap, so depths below it from VASP's cells would change by as much against VASP's own.", "DD-RSH-CAM's share of exact exchange comes from the electronic permittivity in r²SCAN, and wasn't made self-consistent. Fitted to the screening in the random-phase approximation on r²SCAN's bands, its inverse range is 1.46 Å⁻¹.", "The search can still miss a lower structure. In 91 settled defects of a random sample, twelve further random starting structures at each charge that they held lowered the least energy at some Fermi level by over 0.1 eV in 11, in r²SCAN's first supercell. The median of those falls was 0.4 eV (17% of the gap), and the largest 1.9 eV. Counting unstable charges too, 27 of 424 states fell by over 0.1 eV. This record's values include no such further random structures.", "To scale any error here, 0.1 eV is 3.1% of this crystal's gap in HSE06. The tests and other runs of ours that the methods' notes cite mostly used earlier builds of the programs."], "on r²SCAN": ["Aligned by the mean electrostatic potential, HSE06's valence-band top lies 0.96 eV below r²SCAN's, and its conduction-band bottom 0.30 eV above r²SCAN's, whose gap is 2.01 eV with the supercell's settings. Unless it is said below, a deep level stays put while those edges move, so its depth changes by that edge's shift.", "With r²SCAN, VASP also relaxed the states that are stable or nearly so in a larger supercell, of 280 atoms whose images lie 16.2 Å apart, and corrected them likewise. That changed their energies by −0.18 eV at +1 with the hole trapped, −0.19 eV at +1 with the hole trapped in another way and −0.27 eV at 0. The results include those changes, while the structures and the relaxation that follows a capture are the first cell's. Any other charge takes the change of the nearest one that was repeated without a trapped carrier. Counting from the valence-band top, the first cell alone gave (+1/0) at 0.73 eV. A still larger cell might move the formation energy by up to as much again, either way.", "At the level (+1/0) the hole is localised on and around one Zn (one with 6 O neighbours). Its energy is taken from the orbital that it empties, in the distorted cell with that orbital filled, since r²SCAN would spread it out, and moves with the valence-band top from r²SCAN to HSE06.", "At a charge of 0, it has 4 O at 2.34 to 2.38 Å, where Zn had 4 O at 1.97 to 2.02 Å. At a charge of +1 the defect has the localised hole. 33% of its orbital is on one Zn, with 49% in all on four O nearby. The Zn's 6 bonds to O, of 1.95 to 2.25 Å, change by between −0.14 and +0.03 Å.", "These energies put the crystal 7 meV per atom above its competing phases of other formulas, which is within the functional's error, so it is taken as level with them, which narrows the chemical potentials' range or fixes them.", "The following capture's numbers are only for information, and aren't settled, since the carrier is loosely trapped, and in an earlier test in GaN such a one's emission came out 0.8 eV too low, or 23% of its gap. At a charge of +1 the defect can capture an electron from the conduction-band bottom, which frees 2.64 eV. The atoms then move, by 1.7 amu^½ Å in mass-weighted distance, and give 0.69 eV to phonons, so the emission peaks at 1.95 eV. Of that relaxation, 0.25 eV is the correction for the cell's size, mostly for the ions' polarisation beyond it. The motion and its forces are only those within the cell. By the forces that set off that motion, the phonons' mean energy is 67 meV, and so the Huang–Rhys factor is 10. That makes the band 0.51 eV wide at half its height in the cold, and 0.54 eV at 300 K. The two states' parabolas cross 1.4 eV up, which is the classical barrier to capture without light. Any error in HSE06's gap passes into these energies.", "By this method a hole also traps itself in the perfect crystal, by 0.42 eV, so no more than the rest of its depth binds it to the defect.", "O₂ is taken as no richer than at 1000 K and 1 bar, and all else is at 0 K.", "The supercell's shape and volume were held, and the strain around this Ba reaches its images, so the formation energies may be too high or too low.", "In GaN, two holes that spread as far over their neighbours as this one still came out about 0.2 eV too deep, or 6% of its gap, in the larger supercell. HSE06 often makes so wide a gap too narrow, by a few tenths of an eV or, in the widest, by over 2 eV, so levels may lie further from one edge or both than is given, and one just inside the true gap may be missed. The edges' error also passes into the formation energies of charged states, and of those with a shallow or localised carrier.", "The chemical potentials rest on energies at 0 K in r²SCAN, by our DFT code, of the elements, the host and any competing phases, each relaxed within its symmetry and searched for lower magnetic states in small cells. Those phases were picked from lists of known and predicted crystals by earlier calculations and learned potentials' estimates, so one may have been missed. Unmeasured cells that seem to be only the host with a little of the guest weren't counted.", "The formation energy depends only on the difference between the two chemical potentials, and other pairs may give the same."], "on HSE06": ["Our DFT code then relaxed the perfect cell and five of the defect's structures in HSE06, on the same lattice. The perfect cell's atoms moved by up to 0.02 Å, which gained 0.13 eV, and the defect's structures were given the same moves beforehand. The valence-band top and the gap of 3.31 eV are HSE06's by our DFT code for the crystal's own cell, whose atoms were relaxed likewise, but on a k-mesh and with its symmetry kept. That widened the gap by 0.04 eV.", "At each structure's end our DFT code searched for a lower electronic state, with the net spin free. The atoms were held in that search, so it can miss a state that is lower only once they have moved. For the states that count it found none more than 0.03 eV lower.", "At a charge of +2 the defect was also relaxed from the structure and spin that it has in DD-RSH-CAM, which gave the state that counts, whose gain on relaxing is from there.", "With r²SCAN, VASP also relaxed the states that are stable or nearly so in a larger supercell, of 280 atoms whose images lie 16.2 Å apart, and corrected them likewise. That changed their energies by −0.18 eV at +1 and −0.27 eV at 0. HSE06 wasn't run in that cell, and its energies at those charges are given the same changes. Any other charge takes the change of the nearest one that was repeated without a trapped carrier. Where its own hole is spread and not trapped, that state takes the change of the one without it.", "As the Fermi level rises through the gap, the defect's charge goes from +2 to +1, then 0. (+2/+1) lies 0.09 eV above the valence-band top and 3.22 eV below the conduction-band bottom. (+1/0) lies 0.19 eV above the valence-band top and 3.12 eV below the conduction-band bottom. No negative state was found to be stable in the gap.", "Counting from the valence-band top, the study from r²SCAN's energies, in HSE06's gap of 3.27 eV on r²SCAN's structure, has (+1/0) at 0.63 eV. That study's energy at a charge of +1 isn't plain r²SCAN's, whose self-interaction tends to spread a carrier. The trapped hole's energy is taken from its orbital, as calculated in the same structure without that carrier.", "At a charge of 0, it has 4 O at 2.33 to 2.37 Å, where Zn had 4 O at 1.98 to 2.02 Å. At a charge of +1, with one unpaired electron and 56% of the atoms' spin on two O, it has 4 O at 2.32 to 2.37 Å, where Zn had 4 O at 1.98 to 2.02 Å. At a charge of +2, it has 4 O at 2.37 Å, where Zn had 4 O at 1.98 to 2.02 Å.", "The defect's own relaxation in HSE06 gained 0.19 eV at +2, 0.04 eV at +1 and 0.03 eV at 0. With self-interaction taken out, the study in r²SCAN traps a hole 0.63 eV from the valence-band top, at a charge of +1. Methods can differ by half an eV or more on such a carrier, even on one structure.", "At a charge of +1 the defect can capture an electron from the conduction-band bottom, which frees 3.12 eV. The atoms then move, by 1.7 amu^½ Å in mass-weighted distance, and give 0.64 eV to phonons, so the emission peaks at 2.48 eV. Of that relaxation, 0.25 eV is the correction for the cell's size, mostly for the ions' polarisation beyond it. The motion and its forces are only those within the cell. By the forces that set off that motion, the phonons' mean energy is 64 meV, and so the Huang–Rhys factor is 10. That makes the band 0.48 eV wide at half its height in the cold, and 0.52 eV at 300 K. The two states' parabolas cross 2.4 eV up, which is the classical barrier to capture without light. Any error in HSE06's gap passes into these energies. Stiff modes rule the phonons' mean energy, so the Huang–Rhys factor is a lower bound. This hybrid's light, as it's calculated here, wasn't checked against measurement.", "That near the valence-band top, and at so high a charge, (+2/+1) may not lie in the gap at all, given the error of the correction for the cell's size.", "These further numbers aren't settled. Another state at a charge of +2 isn't counted, since a carrier is held only weakly or loosely, and a distortion that wasn't calculated might trap it. If it is counted, then by HSE06's own states, at +2, +1 and 0, (+2/+1) lies 0.12 eV above the valence-band top. The energy of so spread a hole depends on the cell. At its one k-point, the perfect crystal's highest filled level lies 0.04 eV below the valence-band top, and the hole gains up to 0.10 eV by exchange with itself.", "The charge +1 is stable by only 0.05 eV, which is within this method's error, so it may not be stable at all. HSE06 often makes so wide a gap too narrow, by a few tenths of an eV or, in the widest, by over 2 eV, so levels may lie further from one edge or both than is given, and one just inside the true gap may be missed.", "The search can miss holes that are trapped on separate anions, and the hybrid was given a further start for them only where its notes say so, on one choice of atoms. So a state with several holes may lie lower than any here, by some tenths of an eV or more, which would move or add levels on the valence band's side.", "This Ba has no valence electron left to give once the defect's charge is 0, so at +2 the further holes are on the host's atoms."], "on DD-RSH-CAM": ["Our DFT code then relaxed the perfect cell and four of the defect's structures in DD-RSH-CAM, on the same lattice. The perfect cell's atoms moved by up to 0.04 Å, which gained 0.55 eV, and the defect's structures were given the same moves beforehand. The valence-band top and the gap of 4.78 eV are DD-RSH-CAM's by our DFT code for the crystal's own cell, whose atoms were relaxed likewise, but on a k-mesh and with its symmetry kept. That widened the gap by 0.08 eV. DD-RSH-CAM's share of exact exchange falls from 100% at short range to 24% at long range, which is the inverse of the crystal's electronic permittivity, and is half way between at 0.3 Å.", "At each structure's end our DFT code searched for a lower electronic state, with the net spin free. The atoms were held in that search, so it can miss a state that is lower only once they have moved. At a charge of +2 the state that counts is that search's, with opposed moments and no net spin, and lies 1.43 eV below the state with no net spin from which the search began, which is part of its gain on relaxing.", "With r²SCAN, VASP also relaxed the states that are stable or nearly so in a larger supercell, of 280 atoms whose images lie 16.2 Å apart, and corrected them likewise. That changed their energies by −0.18 eV at +1 and −0.27 eV at 0. DD-RSH-CAM wasn't run in that cell, and its energies at those charges are given the same changes. Any other charge takes the change of the nearest one that was repeated without a trapped carrier. Where its own hole is spread and not trapped, that state takes the change of the one without it.", "As the Fermi level rises through the gap, the defect's charge goes from +2 to +1, then 0. (+2/+1) lies 0.97 eV above the valence-band top and 3.81 eV below the conduction-band bottom. (+1/0) lies 1.21 eV above the valence-band top and 3.57 eV below the conduction-band bottom. No negative state was found to be stable in the gap.", "Counting from the valence-band top, the study from r²SCAN's energies, in HSE06's gap of 3.3 eV, has (+1/0) at 0.63 eV. That puts (+1/0) 2.64 eV below HSE06's conduction-band bottom. That study's energy at a charge of +1 isn't plain r²SCAN's, whose self-interaction tends to spread a carrier. The trapped hole's energy is taken from its orbital, as calculated in the same structure without that carrier.", "At a charge of 0, it has 4 O at 2.33 to 2.38 Å, where Zn had 4 O at 1.99 to 2.04 Å. At a charge of +1, with one unpaired electron and 72% of the atoms' spin on one O, it has 4 O at 2.32 to 2.38 Å, where Zn had 4 O at 1.99 to 2.04 Å. At a charge of +2, it has 4 O at 2.35 Å, where Zn had 4 O at 1.99 to 2.04 Å.", "The defect's own relaxation in DD-RSH-CAM gained 1.89 eV at +2, 0.40 eV at +1 and 0.05 eV at 0. With self-interaction taken out, the study in r²SCAN traps a hole 0.63 eV from the valence-band top, at a charge of +1. Methods can differ by half an eV or more on such a carrier, even on one structure.", "At a charge of +1 the defect can capture an electron from the conduction-band bottom, which frees 3.57 eV. The atoms then move, by 2.5 amu^½ Å in mass-weighted distance, and give 1.04 eV to phonons, so the emission peaks at 2.53 eV. Of that relaxation, 0.28 eV is the correction for the cell's size, mostly for the ions' polarisation beyond it. The motion and its forces are only those within the cell. By the forces that set off that motion, the phonons' mean energy is 58 meV, and so the Huang–Rhys factor is 18. That makes the band 0.58 eV wide at half its height in the cold, and 0.64 eV at 300 K. The two states' parabolas cross 1.5 eV up, which is the classical barrier to capture without light. Any error in DD-RSH-CAM's gap passes into these energies. Stiff modes rule the phonons' mean energy, so the Huang–Rhys factor is a lower bound. This hybrid's light, as it's calculated here, wasn't checked against measurement.", "In our tests on oxides of Zn, Cd or main-group metals, DD-RSH-CAM's gap was usually wider than the measured one, in nine of them by 0.7 eV on average. So this gap may be too wide, and levels may lie nearer one edge or both than is given.", "The search can miss holes that are trapped on separate anions, and the hybrid was given a further start for them only where its notes say so, on one choice of atoms. So a state with several holes may lie lower than any here, by some tenths of an eV or more, which would move or add levels on the valence band's side.", "This Ba has no valence electron left to give once the defect's charge is 0, so at +2 the further holes are on the host's atoms."]}, "run_times": ["HSE06 single point, with a search for lower states, in our DFT code (112 atoms): 18 s on one H100.", "HSE06 relaxation, with a search for lower states, in our DFT code (112 atoms): 21 s on one H200.", "HSE06 band edges of the host in our DFT code (28 atoms): 30 s on 16 vCPUs (AMD EPYC).", "HSE06 relaxation of the host's own cell in our DFT code (28 atoms): 87 s on 8 vCPUs (AMD EPYC).", "HSE06 band edges of the host in our DFT code (28 atoms): 61 s on 8 vCPUs (AMD EPYC).", "HSE06 relaxation, with a search for lower states, in our DFT code, 5 runs (112 atoms): 891 to 6,814 s each on 16 vCPUs (AMD EPYC, Intel Xeon).", "DD-RSH-CAM single point, with a search for lower states, in our DFT code, 2 runs (112 atoms): 293 to 419 s each on 16 vCPUs (AMD EPYC).", "DD-RSH-CAM relaxation, with a search for lower states, in our DFT code, 5 runs (112 atoms): 544 to 20,257 s each on 16 vCPUs (AMD EPYC, Intel Xeon).", "DD-RSH-CAM band edges of the host in our DFT code (28 atoms): 41 s on 16 vCPUs (AMD EPYC).", "DD-RSH-CAM relaxation of the host's own cell in our DFT code (28 atoms): 169 s on 8 vCPUs (Intel Xeon).", "DD-RSH-CAM band edges of the host in our DFT code (28 atoms): 123 s on 8 vCPUs (AMD EPYC).", "HSE06 single point, with a search for lower states, in our DFT code (112 atoms): 362 s on 16 vCPUs (Intel Xeon).", "HSE06 single point of a reference in our DFT code, 2 runs (1 to 2 atoms): 19 to 28 s each on 8 vCPUs (AMD EPYC).", "r²SCAN single point, with a search for lower states, in our DFT code, 3 runs (112 atoms): 63 to 124 s each on 16 vCPUs (Intel Xeon).", "r²SCAN single point of a reference in our DFT code, 2 runs (1 to 2 atoms): 2 to 6 s each on 8 vCPUs (AMD EPYC)."]}